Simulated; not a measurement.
{"formula": "MnIn2GeO6", "space_group": "R3", "property": "band gap", "method": {"name": "HSE06, without phonons or spin–orbit coupling", "program": "dft", "known_error": "In our tests on eight chalcogenides of divalent manganese, HSE06 missed the measured gap by 0.3 eV on average, and was about 1 eV too narrow in the one oxide."}, "notes": ["Whether the gap is direct is judged in the zone of the magnetic cell, which is twice as large as the crystal's primitive cell and folds its bands.", "HSE06 with spin–orbit coupling isn't set up here for magnets.", "Spin–orbit coupling, which is left out, may change this gap.", "The remaining notes are on the crystal's structure and ground state.", "r²SCAN+U can choose the wrong magnetic order, or give one to a crystal that really has none."], "values": {"band_gap_eV": 2.03, "gap_type": "direct", "least_direct_gap_eV": 2.03, "band_gap_with_spin_orbit_eV": null, "sizes_of_the_largest_moments_within_atomic_spheres_μB": {"Mn": 4.16}}, "structure": {"cell": {"a": 5.315, "c": 14.107}, "sites": [["Mn", "3a", 0, 0, 0], ["In", "3a", 0, 0, 0.2184], ["In", "3a", 0, 0, 0.7261], ["Ge", "3a", 0, 0, 0.5157], ["O", "9b", 0.0096, 0.7248, 0.6057], ["O", "9b", 0.0446, 0.3425, 0.1154]], "relaxed_in": "r²SCAN+U (U = 1.7 eV on Mn)", "starting_structure": "a calculated one from the Alexandria database"}, "ground_state": {"method": "r²SCAN+U", "program": "dft", "energy_above_hull_meV_per_atom": 37, "band_gap_eV": 1.13, "magnetic_order": "antiferromagnetic"}, "run_times": {"this_property": ["HSE06 single point with band energies (20 atoms, 32 k-points, bands at 1 k-point, spin-polarised): 76 s on 16 vCPUs (AMD EPYC)."]}}